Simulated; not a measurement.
{"formula": "Nb4BC2", "space_group": "Cmcm", "property": "vacancy", "of": {"defect": "B vacancy", "charge": 0}, "method": {"name": "r²SCAN supercell, relaxed in a fixed cell", "program": "dft", "known_error": "In 25 pure metals the vacancy's energy was 0.3 eV from the measured one on average and up to 1.1 eV off; no alloy or metallic compound was checked, and of magnetic compounds only two oxides, whose O vacancies were 0.3 and 0.9 eV too high."}, "notes": ["It is in a supercell of 70 atoms that repeats every 9.5 Å.", "In the compound the chemical potential of B is at most its element's, and wherever it is lower, the vacancy costs less by as much."], "values": {"formation_energy_with_its_atom_put_in_its_element_eV": 2.12, "the_same_with_no_atom_moved_eV": 2.35, "element_as": "α-rhombohedral B (space group R-3m)", "change_of_net_moment_muB": 0.0}, "structure": {"cell": {"a": 3.206, "b": 10.261, "c": 10.736}, "sites": [["Nb", "4a", 0, 0, 0], ["Nb", "4c", 0, 0.4439, 0.25], ["Nb", "8f", 0, 0.2738, 0.6167], ["B", "4c", 0, 0.1016, 0.25], ["C", "8f", 0, 0.361, 0.0644]], "relaxed_in": "r²SCAN", "starting_structure": "a calculated one from the Alexandria database"}, "ground_state": {"method": "r²SCAN", "program": "dft", "energy_above_hull_meV_per_atom": 53, "magnetic_order": "none"}, "notes_on_the_results": {"notes": ["Relaxing moves the nearest atoms: 6 Nb by 0.01 Å outwards on average.", "A learned potential (PET-OMat) gave DFT its first guess, and found no other low minimum by pushing the atoms around this vacancy."]}, "run_times": {"this_property": ["The learned potential PET-OMat, relaxations of a supercell with a vacancy (69 atoms, 1 defect position): 40 s on 16 vCPUs (Intel Xeon).", "r²SCAN relaxation in a fixed cell, 2 runs (16 k-points, 4 steps): 38 s (69 atoms) and 40 s (70 atoms) on 16 vCPUs (Intel Xeon).", "r²SCAN single point, 5 runs: from 7 s (14 atoms, 900 k-points) to 78 s (69 atoms, 180 k-points) on 16 vCPUs (AMD EPYC), summing to 2.4 min.", "r²SCAN single point (14 atoms, 80 k-points): 11 s on 4 vCPUs (Intel Xeon).", "Together these used 70 vCPU-minutes.", "Its runs, timed or not, include those on the perfect crystal, but not any shared ones behind its element's energy."]}}